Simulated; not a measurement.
{"formula": "Sr6MnIn(BO3)6", "space_group": "P-1", "property": "magnetic ground state among collinear orders", "method": {"name": "r²SCAN+U (U = 1.7 eV on Mn)", "program": "dft", "known_error": "On oxides and halides with a U in our tests, it told rightly whether a magnet has a net moment or is an antiferromagnet in 158 of 184, missed measured ordered moments by 0.3 μB on average, and gave an order to 10 of 11 that really have none."}, "notes": ["The moments are spins alone, and a site's is that within a sphere whose radius is about 0.4 of its atom's shortest bond.", "A label such as O1 counts that element's sites, in the structure's order.", "In our tests on oxides, the gap in r²SCAN with a U missed measured ones by 0.5 eV on average, and was about as often too wide as too narrow.", "With a U, an order of the d orbitals can distort a crystal far more than it really does."], "caution": "Some of these results are doubtful; see the notes after them.", "values": {"magnetic_order": "ferromagnetic", "kind_of_order_is_decided_in_this_method": false, "net_moment_μB_per_formula_unit": 4.0, "magnetisation_T": 0.12, "site_moments_μB": {"Mn": 3.39, "O1": 0.04}, "list_of_orders": [{"order": "spins opposed in all of the Mn–Mn pairs at 7.58 Å and all at 7.71 Å", "energy_meV_per_magnetic_atom": -0.2}, {"order": "spins opposed in none of the Mn–Mn pairs at 7.58 Å and all at 7.71 Å", "energy_meV_per_magnetic_atom": -0.1}, {"order": "spins opposed in half of the Mn–Mn pairs at 7.58 Å and all at 7.71 Å", "energy_meV_per_magnetic_atom": -0.1}, {"order": "parallel spins", "energy_meV_per_magnetic_atom": 0}]}, "structure": {"cell": {"a": 7.573, "b": 7.585, "c": 7.714, "alpha": 104.63, "beta": 105.54, "gamma": 105.32}, "sites": [["Sr", "2i", 0.153, 0.6695, 0.7624], ["Sr", "2i", 0.2328, 0.8482, 0.337], ["Sr", "2i", 0.3344, 0.2383, 0.8448], ["Mn", "1a", 0, 0, 0], ["In", "1h", 0.5, 0.5, 0.5], ["B", "2i", 0.1266, 0.2057, 0.4603], ["B", "2i", 0.2075, 0.4508, 0.1286], ["B", "2i", 0.449, 0.1309, 0.2064], ["O", "2i", 0.0034, 0.9371, 0.7089], ["O", "2i", 0.0625, 0.3142, 0.5825], ["O", "2i", 0.0713, 0.2679, 0.0044], ["O", "2i", 0.2275, 0.5081, 0.3205], ["O", "2i", 0.2681, 0.0029, 0.0684], ["O", "2i", 0.2998, 0.5743, 0.0537], ["O", "2i", 0.3255, 0.2291, 0.5123], ["O", "2i", 0.4282, 0.9436, 0.6982], ["O", "2i", 0.4933, 0.6734, 0.7718]], "relaxed_in": "r²SCAN+U (U = 1.7 eV on Mn)", "starting_structure": "a calculated one from the Materials Cloud three-dimensional crystals database, as copied in the data set Massive Atomic Diversity"}, "ground_state": {"method": "r²SCAN+U", "program": "dft", "energy_above_hull_meV_per_atom": 0}, "notes_on_the_results": {"notes": ["By their coarse meshes of k-points, the list's energies can be several meV off.", "The crystal's relaxation began in space group R-3 with 32 atoms in the primitive cell, and didn't keep that symmetry.", "The magnetic order is undecided, since the lowest states are too close to rank with confidence. One of them has opposed spins and no net moment, and the values are for another. The spins lie 7.6 Å or more apart and hardly couple, so they would be paramagnetic at all but the lowest temperatures.", "No state is clearly lower than this one, of those found from eight collinear starts. The list's distances and energies, per Mn, are from rougher runs with fewer k-points, on the structure relaxed from parallel spins. With the full k-points, and relaxed only where that promised a gain, the best other state lies 0.2 meV per Mn lower. That is so slight that parallel spins are shown by convention. The gap depends on the order: in r²SCAN+U and on the same k-points, another state, with opposed spins and no net moment, has a gap that is 0.07 eV wider. The list leaves out further states, from 0.0 up.", "The electrons with a U may settle in several states, and this is the lowest that a search found in this cell. The orbitals with a U have less symmetry than the starting structure, and the atoms were free to follow. A run that starts from free atoms' orbitals, with high parallel spins, ends instead in a metal. Before DFT's relaxation, which may have begun from a structure that a learned potential had relaxed, that lies 4 meV per atom above the lowest state that a search of the orbitals finds."]}}